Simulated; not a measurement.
{"step": "cyclo[C(CH3)(O)CHCHCHCH]* → (MeCp)* + O*", "abbreviations": {"MeCp": "methylcyclopentadienyl, C6H7"}, "face": "Pt(111)", "about": "Part of a network of reactions for the thermal atomic layer deposition of Pt on itself. The slab was cut from the crystal at rev-vdW-DF2's lattice (a = 3.954 Å), and is 6.8 Å thick, with its lowest 50% of atoms held. In rev-vdW-DF2's tests of this slab with Cl, CO and an adatom, a finer k-mesh than the energies' moved an energy of adsorption by up to 0.02 eV (1.5%), a wider cell (where the site was the same) by 0.03 eV (1.7%), and more held layers by 0.04 eV (2.7%), where the percentages are of those energies' mean size.", "method": "Plane-wave PAW DFT in our DFT code. rev-vdW-DF2 made the structures and vibrations, from starts that learned potentials proposed, and r²SCAN+rVV10, optB88-vdW and RPBE are single points on those structures. optB88-vdW is close kin to rev-vdW-DF2, so their agreement shows little, and RPBE has no dispersion, so it binds large fragments too weakly. A star marks what is adsorbed. Each fragment is alone in its cell on a clean face, where a film that grows is crowded and rough. Energies are electronic, with no zero-point energy unless they say so. The slab is Pt76, with its lowest 38 atoms held, in a cell of 1.29 nm² by 25 Å, with a dipole correction. Its k-mesh is 2×2 shifted for structures and 3×3 shifted for energies, which are extrapolated from a Gaussian smearing of 0.2 eV. Each energy had a search for lower electronic states. rev-vdW-DF2's also tested for a magnet, and the other methods have spin only where it found one. Wavenumbers are with the slab held still, so by the reduced mass the stretch of a bond to one of its atoms is too low, by up to about half where that atom is much the lighter. Reactants and products are each at their lowest found, and apart, from runs that aren't among those timed here. Atoms count as bonded within 1.22 times the sum of their covalent radii plus 0.1 Å, and hollows of different stacking aren't told apart.", "search": "The learned potential PET-MAD began 18 scans and 40 guesses with the bonds half made, and refined the lowest, which it also tried at 24 other places. Another learned potential climbed from 32 copies of the lowest tops. DFT tried 2 of the lowest paths, and a lower one may exist. Moves between sites and conformers are taken to be faster than the step. One calculator jumped between all these structures, which is the likely cause of any warning on its trajectory's energy.", "known_errors": ["Against 15 barriers of small molecules on Ru, Rh, Ir and NiAl, derived from measurements (three are those of functionals that match molecular beams, one of them RPBE), the mean absolute error was 0.41 eV (46% of the mean size) in rev-vdW-DF2, 0.50 (55%) in r²SCAN+rVV10, 0.35 (39%) in optB88-vdW and 0.16 (18%) in RPBE. On average rev-vdW-DF2 put the 7 from the gas 0.56 eV (77%) too low, the 5 splittings on the surface 0.29 eV (31%) too low and the 3 recombinations 0.28 eV (22%) too high. In rev-vdW-DF2, 29 differences between them of over 0.2 eV (0.87 on average) were 58% off, and 86% had the right sign. So rev-vdW-DF2 missed our pass mark (0.2 eV and 25%, with differences under 50% off and 85% right in sign). RPBE met it. Trends between faces are barely tested. No measured case had a halogen, a precursor or a large ligand, or was on Mo or a silicide.", "A random 162 steps were searched again on PET-MAD alone, about three times as hard and from another seed. In rev-vdW-DF2 its top was over 0.1 eV lower (about 14% of a typical barrier) in 24, and that much higher in 11. Only 10 of the lower ones were converged saddles that lead to the products, and those were at most 0.5 eV lower.", "As a test of the program alone, VASP made r²SCAN+rVV10 single points on the same structures for 1099 steps of smaller fragments without spin. Its barriers differed from our DFT code's by a mean 0.004 eV (0.6% of their mean size), and by at most 0.03."], "outcome": "The top is a saddle that was converged on DFT's forces, with a negative curvature along its mode. DFT relaxations from its two sides gave the structures before and after it. Those could stop at 0.05 eV/Å, so either may be a shelf and no true minimum.", "top_above_the_reactants_eV": {"rev-vdW-DF2": 0.95, "r²SCAN+rVV10": 0.93, "optB88-vdW": 0.96, "RPBE": 1.15, "range": "0.22 eV, 22% of their mean size (0.03 eV without RPBE)"}, "reaction_energy_eV": {"rev-vdW-DF2": -0.17, "r²SCAN+rVV10": -0.32, "optB88-vdW": -0.13, "RPBE": 0.03, "range": "0.35 eV, 215% of their mean size (0.19 eV without RPBE)", "signs": "too near zero to tell"}, "rates": {"about": "By transition-state theory, at kT/h over the highest in free energy of the top and the two sides, with no tunnelling, diffusion or count of equivalent paths. Where two fragments meet, a constant is per site, and is to be multiplied by both coverages. The adsorbate's atoms vibrate harmonically on a rigid slab, with imaginary modes and those under 50 cm⁻¹ raised to that, which understates the entropy of what is loosely bound.", "°C": [200, 300, 400], "forward": {"rev-vdW-DF2_zero_point_change_to_the_top_eV": -0.06, "rev-vdW-DF2_prefactor_over_the_top_at_300_°C_per_s": "1.3e+13", "log10_rate_constant_per_s": {"rev-vdW-DF2": [3.5, 5.3, 6.5], "r²SCAN+rVV10": [3.8, 5.5, 6.6], "optB88-vdW": [3.4, 5.2, 6.4], "RPBE": [1.4, 3.5, 5.0], "range": [2.4, 2.0, 1.6], "range_without_RPBE": [0.4, 0.3, 0.2]}}, "backward": {"rev-vdW-DF2_zero_point_change_to_the_top_eV": -0.03, "rev-vdW-DF2_prefactor_over_the_top_at_300_°C_per_s": "6.3e+12", "log10_rate_constant_per_s": {"rev-vdW-DF2": [1.1, 3.2, 4.7], "r²SCAN+rVV10": [-0.2, 2.1, 3.7], "optB88-vdW": [1.5, 3.5, 4.9], "RPBE": [1.1, 3.2, 4.6], "range": [1.7, 1.4, 1.2], "range_without_RPBE": [1.7, 1.4, 1.2]}}}, "in_rev-vdW-DF2": {"apart": {"cyclo[C(CH3)(O)CHCHCHCH]*": "O to 1 Pt; C to 1 Pt (×4)", "(MeCp)*": "C to 1 Pt (×5)", "O*": "O to 3 Pt"}, "along_the_path": {"before": {"eV_against_the_top_on_the_structures_mesh": -0.95, "parting_C5–O6_Å": 1.4, "bonded": "O to 1 Pt; C to 1 Pt (×4)"}, "top": {"eV_against_the_top_on_the_structures_mesh": 0.0, "parting_C5–O6_Å": 1.97, "bonded": "O to 3 Pt; C to 1 Pt (×4)"}, "after": {"eV_against_the_top_on_the_structures_mesh": -0.37, "parting_C5–O6_Å": 2.6, "bonded": "O to 3 Pt; C to 1 Pt (×3)"}}, "at_the_top": {"bonds_to_the_slab_Å": {"O6–Pt(s)": [2.03, 2.15, 2.16], "C7–Pt(s)": [2.28], "C9–Pt(s)": [2.19], "C11–Pt(s)": [2.1], "C13–Pt(s)": [2.13]}, "own_bonds_Å": {"C1–C5": 1.49, "C5–C7": 1.46, "C7–C9": 1.43, "C9–C11": 1.49, "C5–C13": 1.48, "C11–C13": 1.51}, "bader_charge_e": -0.4, "bader_charges_e": {"C1": 0.05, "C5": 0.11, "O6": -0.75, "C7": -0.06, "C9": -0.05, "C11": -0.04, "C13": -0.05}, "work_function_eV": {"clean": 5.95, "with_it": 4.69}, "d_band_centre_of_the_bonded_atoms_when_clean_eV": -2.18, "largest_move_of_a_slab_atom_Å": 0.28, "wavenumbers_cm-1": "356i 103 133 170 209 229 254 310 340 399 426 447 576 612 628 740 823 846 873 904 916 927 948 984 989 1039 1145 1200 1240 1245 1324 1349 1365 1420 1423 2920 2992 2992 3032 3041 3076 3107", "structure_Å": "C1 0.00 0.00 3.66; H2 0.92 0.60 3.56; H3 0.26 -1.07 3.63; H4 -0.45 0.22 4.64; C5 -0.97 0.34 2.58; O6 0.26 -0.12 1.12; C7 -2.19 -0.45 2.37; H8 -2.29 -1.46 2.75; C9 -3.28 0.46 2.16; H10 -4.31 0.24 2.46; C11 -2.78 1.86 2.06; H12 -3.26 2.61 2.70; C13 -1.28 1.73 2.17; H14 -0.72 2.54 2.64; Pt(s) 2.09 0.22 0.03; Pt(s) -0.34 -1.67 -0.04; Pt(s) -0.66 1.57 0.14; Pt(s) -2.89 -0.42 0.20; Pt(s) -3.25 2.48 0.12"}}, "run_times": ["a search for a fragment's poses with the learned potential PET-MAD (90 atoms): 906 s on 16 vCPUs (Intel Xeon).", "a search for a step's saddles with the learned potential PET-MAD (90 atoms): 1,027 s on 16 vCPUs (Intel Xeon).", "rev-vdW-DF2 search for a saddle and its ends in our DFT code, with the learned potential PET-MAD choosing the steps (90 atoms): 1,994 s on 16 vCPUs (Intel Xeon).", "rev-vdW-DF2 relaxation of a slab in our DFT code (76 atoms): 85 s on 16 vCPUs (Intel Xeon).", "rev-vdW-DF2 single point on a slab in our DFT code, with a search for lower electronic states, 3 runs (76 to 90 atoms): 26 to 506 s each on 16 vCPUs (AMD EPYC).", "r²SCAN+rVV10 single point on a slab in our DFT code, with a search for lower electronic states, 2 runs (76 to 90 atoms): 201 to 244 s each on 16 vCPUs (AMD EPYC).", "optB88-vdW single point on a slab in our DFT code, with a search for lower electronic states, 2 runs (76 to 90 atoms): 106 to 263 s each on 16 vCPUs (AMD EPYC, Intel Xeon).", "RPBE single point on a slab in our DFT code, with a search for lower electronic states, 2 runs (76 to 90 atoms): 65 to 88 s each on 16 vCPUs (AMD EPYC, Intel Xeon).", "searches for saddles and their ends with a learned potential, and not DFT (90 atoms): 18 s on one shared H100.", "rev-vdW-DF2 force constants of an adsorbate by finite differences in our DFT code, 3 runs (90 atoms): 662 to 2,433 s each on 16 vCPUs (AMD EPYC, Intel Xeon)."]}